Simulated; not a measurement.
{"formula": "Sb2Te3", "space_group": "R-3m", "property": "a dopant's or impurity's charge states, levels and formation energy", "of": {"defect": "Pt on Sb's site"}, "series": ["Guests on Sb's site in Sb2Te3 (R-3m)", "Pt on Sb's site in different crystals"], "results": {"r²SCAN+rVV10": {"method": {"name": "r²SCAN+rVV10 supercell at one k-point, searched from several starting structures in PBEsol, corrected for its size, and set against HSE06's band edges, with the energies of the states that are stable or nearly so from a larger supercell of 95 atoms at four k-points", "program": "VASP 6.6.1 for the supercells and the alignment of the band edges, and our DFT code for the host's permittivities, gap in HSE06 and competing phases, with our own scripts for the search, the relaxations and the size correction", "known_error": "As it's run here, against 33 measured levels of 4d and 5d metals on a site (21 in Si or Ge), this method was 0.18 eV off on average, or 14% of the gap (35% at worst), and mostly too high, where guessing mid-gap is 26% off. Any that it didn't find in the gap (5) count as at its edge. That passed our mark. For impurities of all sorts it missed our pass mark in Ge, since it lacked over a fifth of the levels and it often mistook the change from one guest to another: 29 levels were 24% of the gap off on average, and mostly too high. The tests of the method as it's run here weren't blind: the calculation, and our rules for which values count, were refined after results on those cases had been seen, though nothing was fitted to them. Formation energies were checked only for 8 interstitial 3d metals in Si, and were 0.43 eV (16%) from measured ones on average, and mostly too low.", "formation_energies": "They are VASP's, all raised by 0.03 eV, which is our DFT code's difference from it on single points at a charge of −1, each with its own elements. That is because VASP's PAW files here are lighter."}, "values": {"host_band_gap_in_HSE06_eV": 0.43, "stable_charges": [1, -1], "further_charges_may_be_stable": true, "transition_levels": [{"charges": "+1/-1", "above_valence_band_eV": 0.18, "below_conduction_band_eV": 0.26}], "formation_energy_with_fermi_level_at_valence_band_top_eV": {"+1": 1.07, "0": 1.26, "-1": 1.43}, "formation_energy_with_fermi_level_in_mid_gap_eV": 1.21, "growth_for_these_energies": {"favours_the_defect": "most", "chemical_potentials_from_elements_at_0_K_eV": {"Pt": -1.14, "Sb": -0.23}, "in_equilibrium_with": ["solid PtTe₂ from the Materials Project", "solid PtSb₂ from the Materials Project"]}, "capture_of_a_carrier": {"check_of_the_relaxation_energy": {"method": "r²SCAN+rVV10 in VASP, on its own structures, corrected for each cell's size", "in_the_first_supercell_at_one_k_point_eV": 0.14, "doubt": "With the atoms held in the first supercell, that method's carrier may be mixed with its band, so that value isn't settled."}, "charge_before": 1, "captures": "electron", "zero_phonon_line_eV": 0.24, "relaxation_energy_eV": null, "mean_phonon_energy_meV": null, "huang_rhys_factor": null, "classical_barrier_to_nonradiative_capture_eV": null, "emission_peak_if_radiative_eV": null, "emission_width_at_300_K_eV": null}}, "bader_charges": {"method": "Bader's partition of r²SCAN+rVV10's density in our DFT code, on VASP's structures and spins, in units of e. They are usually much smaller than formal charges.", "by_the_cell's_charge": {"+1": {"guest": -0.29, "atom_that_it_replaces": 0.59, "nearest_neighbours": [{"element": "Te", "count": 6, "mean_charge": -0.22, "in_the_perfect_crystal": -0.42}]}, "−1": {"guest": -0.34, "atom_that_it_replaces": 0.59, "nearest_neighbours": [{"element": "Te", "count": 6, "mean_charge": -0.28, "in_the_perfect_crystal": -0.42}]}}}, "second_code": {"method": "Our DFT code repeated the stable states in r²SCAN+rVV10 as single points on VASP's structures and spins, with its own PAW files and its own energies of the elements. It then searched each for a lower electronic state, with the spin free and the atoms held. The structures, the band edges, any change in a larger supercell and any hydrogen-like estimate are taken from the first calculation, so those aren't checked.", "levels_above_valence_band": {"(+1/−1)": {"VASP_eV": 0.18, "dft_eV": 0.18, "difference_as_percent_of_the_gap": 0.5}}, "formation_energy_from_the_elements_in_mid_gap": {"VASP_eV": 0.26, "dft_eV": 0.29, "difference_as_percent": 11.8}, "search_by_charge": {"+1": "It found no state more than 0.05 eV lower.", "−1": "It found no state more than 0.05 eV lower."}}}, "HSE06": {"method": {"name": "HSE06 supercell at one k-point, with the atoms relaxed from where r²SCAN+rVV10 left them after a search in PBEsol, and corrected for its size, with r²SCAN+rVV10's changes of energy in a larger supercell of 95 atoms at four k-points", "program": "Our DFT code, after the semilocal runs in VASP 6.6.1, with our own scripts for the search, the relaxations and the size correction", "known_error": "As it's run here, against 33 measured levels of 4d and 5d metals on a site (21 in Si or Ge), this method was 0.12 eV off on average, or 10% of the gap (32% at worst), and mostly too high, where guessing mid-gap is 26% off. Any that it didn't find in the gap (6) count as at its edge. That passed our mark. For impurities of all sorts it missed our pass mark in Ge, since it lacked over a fifth of the levels and it often mistook the change from one guest to another: 30 levels were 24% of the gap off on average, and mostly too high. The tests of the method as it's run here weren't blind: the calculation, and our rules for which values count, were refined after results on those cases had been seen, though nothing was fitted to them."}, "values": {"host_band_gap_eV": 0.47, "stable_charges": [1, -1], "further_charges_may_be_stable": true, "transition_levels": [{"charges": "+1/-1", "above_valence_band_eV": 0.11, "below_conduction_band_eV": 0.37}]}}, "DD-RSH-CAM": {"method": {"name": "DD-RSH-CAM supercell at one k-point, with the atoms relaxed from where r²SCAN+rVV10 left them after a search in PBEsol, and corrected for its size, with r²SCAN+rVV10's changes of energy in a larger supercell of 95 atoms at four k-points", "program": "Our DFT code, after the semilocal runs in VASP 6.6.1, with our own scripts for the search, the relaxations and the size correction", "known_error": "As it's run here, against 31 measured levels of 4d and 5d metals on a site (21 in Si or Ge), this method was 0.17 eV off on average, or 13% of the gap (32% at worst), and mostly too high, where guessing mid-gap is 25% off. Any that it didn't find in the gap (6) count as at its edge. That passed our mark. It gave no value for 2 more. For impurities of all sorts it missed our pass mark in Ge, since it lacked over a fifth of the levels and it often mistook the change from one guest to another: 30 levels were 23% of the gap off on average, and mostly too high. The tests of the method as it's run here weren't blind: the calculation, and our rules for which values count, were refined after results on those cases had been seen, though nothing was fitted to them."}, "values": {"host_band_gap_eV": 0.28, "stable_charges": [0, -1], "further_charges_may_be_stable": true, "transition_levels": [{"charges": "0/-1", "above_valence_band_eV": null, "below_conduction_band_eV": null}]}}}, "formation_energy_from_the_elements_in_mid_gap": {"about": "The guest comes from its element at 0 K, and any atom that it replaces returns to its own, so no compound limits their chemical potentials. The Fermi level is in the middle of HSE06's gap, and each method has its own lowest charge there. The elements have r²SCAN's structures and magnetic orders in each method, but for weak moments and moves worth under 0.05 eV, and any change that r²SCAN found in a larger supercell is added in each. Unless it's noted otherwise, the r²SCAN and rev-vdW-DF2 values are VASP's, shifted by our DFT code's difference from it on single points in r²SCAN. The HSE06 value comes from the same code and supercells as its levels, with no dispersion forces. The rev-vdW-DF2 value comes from single points in VASP on r²SCAN's structures and spins, at each charge within 0.5 eV of the lowest in r²SCAN. HSE06's and rev-vdW-DF2's formation energies haven't been checked against measurements. HSE06's value rests on elemental Pt, and a hybrid is poorly suited to a metal with partly filled d bands.", "r²SCAN+rVV10": {"program": "VASP, shifted towards our DFT code", "charge": -1, "energy_eV": 0.29}, "HSE06": {"program": "our DFT code", "charge": -1, "energy_eV": -0.23, "by_charge_with_fermi_level_at_valence_band_top_eV": {"+1": -0.2, "−1": 0.01}}, "rev-vdW-DF2": {"program": "VASP, shifted towards our DFT code", "charge": -1, "energy_eV": 0.34}, "agreement": {"on_the_sign": "they disagree", "spread_eV": 0.57, "spread_as_percent_of_the_mean_size": 199}}, "explaining_quantities": {"about": "These are for the first supercell, and the charges that came out stable, except those whose energy is only an estimate. Each functional relaxes from the last one's structure, and stops once it's predicted to gain under 8 meV more (16 in r²SCAN, after its first step), so distances may be a few hundredths of an Å off its own minimum, or still the last one's. One k-point can split bonds that should be equal, by as much as 6% for a soft centre in a narrow gap, and so a splitting of that size doesn't show a real distortion. A guest's move off its site may be false too. Orbitals are Kohn–Sham ones at the supercell's one k-point, which misses the band edges, and count from that functional's own valence-band top with no correction for the cell's charge, so they aren't transition levels. The nearest atoms needn't all be bonded.", "host_band_edges_on_r²SCAN+rVV10's_structure_with_the_mean_potentials_aligned": {"r²SCAN+rVV10": {"valence_band_top_eV": 0.0, "conduction_band_bottom_eV": 0.26}, "HSE06": {"valence_band_top_eV": -0.16, "conduction_band_bottom_eV": 0.27}}, "host_static_permittivity_in_r²SCAN_principal_values": [32.1, 232.4, 232.4], "r²SCAN+rVV10": {"moments_and_shares": "within VASP's atomic spheres", "nearest_atoms_of_the_replaced_atom_Å": {"Te": [2.98, 3.01, 3.02, 3.16, 3.17, 3.17]}, "by_charge": {"+1": {"nearest_atoms_Å": {"Te": [2.73, 2.75, 2.76, 2.76, 2.78, 2.78]}, "guest_off_its_site_Å": 0.32, "largest_move_of_a_host_atom_Å": 0.49, "the_cell's_moment_μB": 0, "highest_filled_orbital": {"eV": -0.29, "percent_on_the_guest": 4}, "lowest_empty_orbital": {"eV": 0.16, "percent_on_the_guest": 29}}, "-1": {"nearest_atoms_Å": {"Te": [2.69, 2.7, 2.73, 2.74, 2.96, 3.12]}, "guest_off_its_site_Å": 0.16, "largest_move_of_a_host_atom_Å": 0.43, "the_cell's_moment_μB": 0, "highest_filled_orbital": {"eV": -0.04, "percent_on_the_guest": 33}, "lowest_empty_orbital": {"eV": 0.37, "percent_on_the_guest": 16}}}}, "HSE06": {"moments_and_shares": "Hirshfeld's and Voronoi's, in our DFT code", "nearest_atoms_of_the_replaced_atom_Å": {"Te": [2.97, 3.0, 3.0, 3.15, 3.16, 3.16]}, "by_charge": {"+1": {"nearest_atoms_Å": {"Te": [2.7, 2.72, 2.72, 2.73, 2.74, 2.74]}, "guest_off_its_site_Å": 0.34, "largest_move_of_a_host_atom_Å": 0.52, "the_cell's_moment_μB": 0, "highest_filled_orbital": {"eV": -0.29, "percent_on_the_guest": 2}, "lowest_empty_orbital": {"eV": 0.5, "percent_on_the_guest": 14}}, "-1": {"nearest_atoms_Å": {"Te": [2.65, 2.65, 2.66, 2.67, 3.1, 3.51]}, "guest_off_its_site_Å": 0.26, "largest_move_of_a_host_atom_Å": 0.47, "the_cell's_moment_μB": 0, "highest_filled_orbital": {"eV": -0.19, "percent_on_the_guest": 6}, "lowest_empty_orbital": {"eV": 0.71, "percent_on_the_guest": 2}}}}, "DD-RSH-CAM": {"moments_and_shares": "Hirshfeld's and Voronoi's, in our DFT code", "nearest_atoms_of_the_replaced_atom_Å": {"Te": [2.97, 3.0, 3.01, 3.16, 3.17, 3.17]}, "by_charge": {"-1": {"is_settled": false, "nearest_atoms_Å": {"Te": [2.66, 2.66, 2.68, 2.68, 3.21, 3.37]}, "guest_off_its_site_Å": 0.21, "largest_move_of_a_host_atom_Å": 0.48, "the_cell's_moment_μB": 0, "highest_filled_orbital": {"eV": -0.21, "percent_on_the_guest": 6}, "lowest_empty_orbital": {"eV": 0.5, "percent_on_the_guest": 2}}}}}, "structure": {"host": {"relaxed_in": "r²SCAN+rVV10", "relaxed_by": "our DFT code", "cell": {"a": 4.286, "c": 30.922}, "sites": [["Sb", "6c", 0, 0, 0.3973], ["Te", "3a", 0, 0, 0], ["Te", "6c", 0, 0, 0.2145]], "starting_structure": "a measured one from the Crystallography Open Database"}, "defect_in_r²SCAN+rVV10": {"supercell_vectors_Å": [[10.716, -3.712, 0.0], [-4.286, 2.475, -10.307], [0.0, 14.849, 0.0]], "the_16_nearest_atoms_from_the_guest_by_charge_Å": {"+1": [["Te", 0.01, 2.12, 1.72], ["Te", 1.86, -1.06, 1.72], ["Te", -1.96, 1.15, -1.56], ["Te", -1.88, -1.09, 1.7], ["Te", 0.04, -2.28, -1.58], ["Te", 2.0, 1.16, -1.55], ["Sb", -4.26, 0.03, 0.28], ["Sb", -2.09, -3.72, 0.28], ["Sb", 4.27, 0.04, 0.31], ["Sb", -2.14, 3.7, 0.32], ["Sb", 2.16, -3.71, 0.27], ["Sb", 2.18, 3.72, 0.3], ["Sb", 0.01, 2.52, -3.66], ["Sb", 2.18, -1.22, -3.69], ["Sb", -2.12, -1.22, -3.73], ["Te", -4.26, -2.43, -1.69]], "-1": [["Te", 1.84, -1.15, 1.58], ["Te", -1.87, -1.18, 1.55], ["Te", -1.92, 1.04, -1.64], ["Te", 1.95, 1.03, -1.63], ["Te", -0.02, 2.35, 1.8], ["Te", 0.01, -2.49, -1.87], ["Sb", -4.22, -0.06, 0.09], ["Sb", 2.09, 3.66, 0.25], ["Sb", -2.12, 3.66, 0.25], ["Sb", 4.24, -0.04, 0.14], ["Sb", -2.12, -3.77, 0.08], ["Sb", 2.14, -3.77, 0.09], ["Sb", 0.04, 2.4, -3.81], ["Sb", 2.14, -1.32, -3.79], ["Sb", -2.16, -1.31, -3.83], ["Te", 0.01, 4.85, -1.83]]}}}, "notes": {"on all the methods": ["Charges from +3 to −1 were calculated, in a supercell of 50 atoms whose images lie 11.3 Å apart. There, at one mean-value k-point, away from Γ, VASP relaxed 57 defect structures with PBEsol, and then, with r²SCAN+rVV10, the best at each charge that the defect held. A relaxation stops, often at its first step in the second functional, once it is predicted to gain under 4 meV more in the first or 8 meV in the second (16 after its first step), and that gain is counted. One that runs out of steps may have up to 50 meV left. The size correction (after Kumagai and Oba) uses a static permittivity of 32 to over 200 by axis. Across a direct gap of only 0.29 eV that permittivity may be too large, and so the correction too small. It may also be unconverged. Of the structures in PBEsol, 28 began from random distortions, at charges of +1, 0 and −1, and one of these came to no usable end. Where PBEsol left other forms near the best there, the lowest few were relaxed in r²SCAN+rVV10 too. Last, two in PBEsol began from the best structure of a nearby charge. That stage found no clearly lower state that is counted. Since the first supercell's size can decide between close structures, two more of them, at a charge of −1, were relaxed in r²SCAN+rVV10 in a larger one too. No clearly lower state came of that.", "Only the nearest neighbours are listed, so longer bonds may be left out.", "Every value leaves out spin–orbit coupling, which in r²SCAN+rVV10 narrows the host's gap by 0.16 eV (59%). It is strong in the 5d shell of Pt, so any level or spin that involves that shell is less sure.", "The host was relaxed with its symmetry kept. On a coarser k-mesh that both codes took, VASP's gap with the supercell's PAW files differs from our DFT code's in HSE06 by −0.080 eV (−18.4%), and in DD-RSH-CAM by −0.078 eV (−27.9%). The conduction-band bottom is set by our DFT code's gap, so depths below it from VASP's cells would change by as much against VASP's own.", "DD-RSH-CAM's share of exact exchange comes from the electronic permittivity in r²SCAN, and wasn't made self-consistent. Fitted to the screening in the random-phase approximation on r²SCAN's bands, its inverse range is 1.18 Å⁻¹.", "Spin–orbit coupling closes the host's gap in r²SCAN, or nearly does, and may invert its bands, so that gap's change may understate how far the edges move.", "The search can still miss a lower structure. In 91 settled defects of a random sample, twelve further random starting structures at each charge that they held lowered the least energy at some Fermi level by over 0.1 eV in 11, in r²SCAN's first supercell. The median of those falls was 0.4 eV (17% of the gap), and the largest 1.9 eV. Counting unstable charges too, 27 of 424 states fell by over 0.1 eV. This record's values include no such further random structures.", "To scale any error here, 0.1 eV is 23% of this crystal's gap in HSE06. The tests and other runs of ours that the methods' notes cite mostly used earlier builds of the programs."], "on r²SCAN+rVV10": ["Aligned by the mean electrostatic potential, HSE06's valence-band top lies 0.16 eV below r²SCAN+rVV10's, and its conduction-band bottom 0.02 eV above r²SCAN+rVV10's, whose gap is 0.26 eV with the supercell's settings. Unless it is said below, a deep level stays put while those edges move, so its depth changes by that edge's shift.", "With r²SCAN+rVV10, VASP also relaxed the states that are stable or nearly so in a larger supercell, of 95 atoms whose images lie 14.9 Å apart, and corrected them likewise. That changed their energies by +0.08 eV at +1, +0.07 eV at 0 and +0.04 eV at −1. In that cell they and the perfect crystal were last relaxed with four k-points in place of one, which by itself changed their energies by up to 0.20 eV. The results include those changes, while the structures and the relaxation that follows a capture are the first cell's. Any other charge takes the change of the nearest one that was repeated. Counting from the valence-band top, the first cell alone gave (+1/−1) at 0.19 eV.", "The level (+1/−1) takes more than one electron at once, but there the charge 0 lies 0.01 eV higher, so near that a negative U isn't shown.", "At a charge of +1, it has 6 Te at 2.73 to 2.78 Å, where Sb had 6 Te at 3.00 to 3.17 Å, and lies 0.3 Å off the site. At a charge of −1, it has 6 Te at 2.69 to 3.12 Å, where Sb had 6 Te at 3.00 to 3.17 Å.", "At a charge of +1 the defect can capture an electron from the conduction-band bottom, which frees 0.24 eV. The atoms then move, by 3.8 amu^½ Å in mass-weighted distance. Any error in HSE06's gap passes into these energies. This capture is at the level (+1/0), 0.19 eV above the valence-band top and 0.24 eV below the conduction-band bottom. That isn't among the levels above, since the state at a charge of 0 misses being stable by 0.01 eV where it comes nearest. In that state, with one unpaired electron and 56% of the atoms' spin on one Pt and one Te, it has 6 Te at 2.72 to 2.93 Å, where Sb had 6 Te at 3.00 to 3.17 Å, and lies 0.3 Å off the site. With the atoms held, the captured electron's level lies near its band as the supercell's own run has that, which needn't be at the edge from which these energies count. So it may be mixed with that band's states, which would weaken the forces, and the relaxation energy, the phonons' energy, the Huang–Rhys factor, the barrier and any emission aren't settled. This isn't the light of a transition within Pt's own d or f shells, which wasn't calculated. In our tests of an earlier version of this method in GaN, emission peaks were 0.15 to 0.9 eV too low, or 4 to 26% of its gap.", "Where Pt has a partly filled d or f shell, its levels are less sure, since r²SCAN misplaces such a shell. No sure result came of the search for a distortion that traps a hole at a charge of −1, so a lower state at a charge of 0 may have been missed.", "The chemical potentials rest on energies at 0 K in r²SCAN+rVV10, by our DFT code, of the elements, the host and any competing phases, each relaxed within its symmetry and searched for lower magnetic states in small cells. Those phases were picked from lists of known and predicted crystals by earlier calculations and learned potentials' estimates, so one may have been missed. Unmeasured cells that seem to be only the host with a little of the guest weren't counted."], "on HSE06": ["Our DFT code then relaxed the perfect cell and four of the defect's structures in HSE06, on the same lattice but without dispersion forces. The perfect cell's atoms moved by up to 0.04 Å, which gained 0.04 eV, and the defect's structures were given the same moves beforehand. The valence-band top and the gap of 0.47 eV are HSE06's by our DFT code for the crystal's own cell, whose atoms were relaxed likewise, but on a k-mesh and with its symmetry kept. That widened the gap by 0.04 eV.", "At each structure's end our DFT code searched for a lower electronic state, with the net spin free. The atoms were held in that search, so it can miss a state that is lower only once they have moved. For the states that count it found none more than 0.03 eV lower.", "With r²SCAN+rVV10, VASP also relaxed the states that are stable or nearly so in a larger supercell, of 95 atoms whose images lie 14.9 Å apart, and corrected them likewise. That changed their energies by +0.08 eV at +1, +0.07 eV at 0 and +0.04 eV at −1. In that cell they and the perfect crystal were last relaxed with four k-points in place of one, which by itself changed their energies by up to 0.20 eV. HSE06 wasn't run in that cell, and its energies at those charges are given the same changes. Any other charge takes the change of the nearest one that was repeated.", "As the Fermi level rises through the gap, the defect's charge goes from +1 to −1. (+1/−1) lies 0.11 eV above the valence-band top and 0.37 eV below the conduction-band bottom. It takes more than one electron at once, but there the charge 0 lies 0.10 eV higher, so near that a negative U isn't shown.", "Counting from the valence-band top, the study from r²SCAN+rVV10's energies, in HSE06's gap of 0.43 eV on r²SCAN's structure, has (+1/−1) at 0.18 eV.", "At a charge of +1, it has 6 Te at 2.70 to 2.74 Å, where Sb had 6 Te at 2.99 to 3.16 Å, and lies 0.3 Å off the site. At a charge of −1, it has 5 Te at 2.65 to 3.10 Å, where Sb had 6 Te at 2.99 to 3.16 Å (of which 1 Te is now 3.51 Å away), and lies 0.3 Å off the site.", "The defect's own relaxation in HSE06 gained 0.03 eV at +1, 0.03 eV at 0 and 0.15 eV at −1.", "The following capture's numbers are only for information, and aren't settled, since one of its two states isn't counted as stable. At a charge of +1 the defect can capture an electron from the conduction-band bottom, which frees 0.27 eV. The atoms then move, by 4.4 amu^½ Å in mass-weighted distance, and give 0.19 eV to phonons, so the emission peaks at 0.08 eV. Of that relaxation, 0.02 eV is the correction for the cell's size, mostly for the ions' polarisation beyond it. The motion and its forces are only those within the cell. By the forces that set off that motion, the phonons' mean energy is 11 meV, and so the Huang–Rhys factor is 17. That makes the band 0.11 eV wide at half its height in the cold, and 0.23 eV at 300 K. The two states' parabolas cross 0.01 eV up, which is the classical barrier to capture without light. Any error in HSE06's gap passes into these energies. This capture is at the level (+1/0), 0.20 eV above the valence-band top and 0.27 eV below the conduction-band bottom. That isn't among the levels above, since the state at a charge of 0 misses being stable by 0.10 eV where it comes nearest. In that state, with one unpaired electron and 49% of the atoms' spin on one Pt and one Te, it has 6 Te at 2.69 to 2.96 Å, where Sb had 6 Te at 2.99 to 3.16 Å, and lies 0.3 Å off the site.", "Where Pt has a partly filled d or f shell, its levels are less sure, since its starting structures and spins come from semilocal functionals, and a hybrid too can misplace such a shell. No sure result came of the search for a distortion that traps a hole at a charge of −1, so a lower state at a charge of 0 may have been missed.", "The level (+1/−1) lies so near the valence-band top that the charge +1 may not be stable."], "on DD-RSH-CAM": ["Our DFT code then relaxed the perfect cell and four of the defect's structures in DD-RSH-CAM, on the same lattice but without dispersion forces. The perfect cell's atoms moved by up to 0.01 Å, which gained 0.00 eV, and the defect's structures were given the same moves beforehand. The valence-band top and the gap of 0.28 eV are DD-RSH-CAM's by our DFT code for the crystal's own cell, whose atoms were relaxed likewise, but on a k-mesh and with its symmetry kept. That hardly changed the gap. DD-RSH-CAM's share of exact exchange falls from 100% at short range to 3% at long range, which is the inverse of the crystal's electronic permittivity, and is half way between at 0.4 Å.", "At each structure's end our DFT code searched for a lower electronic state, with the net spin free. The atoms were held in that search, so it can miss a state that is lower only once they have moved. For the states that count it found none more than 0.03 eV lower.", "With r²SCAN+rVV10, VASP also relaxed the states that are stable or nearly so in a larger supercell, of 95 atoms whose images lie 14.9 Å apart, and corrected them likewise. That changed their energies by +0.08 eV at +1, +0.07 eV at 0 and +0.04 eV at −1. In that cell they and the perfect crystal were last relaxed with four k-points in place of one, which by itself changed their energies by up to 0.20 eV. DD-RSH-CAM wasn't run in that cell, and its energies at those charges are given the same changes. Any other charge takes the change of the nearest one that was repeated.", "As the Fermi level rises through the gap, the defect's charge goes from 0 to −1. (0/−1) isn't settled: at a charge of 0, no sure result came of the search for a distortion that traps its hole. It isn't known whether the defect can turn positive.", "Counting from the valence-band top, the study from r²SCAN+rVV10's energies, in HSE06's gap of 0.4 eV, has (+1/−1) at 0.18 eV. That puts (+1/−1) 0.26 eV below HSE06's conduction-band bottom.", "At a charge of −1, it has 5 Te at 2.66 to 3.21 Å, where Sb had 6 Te at 2.99 to 3.17 Å (of which 1 Te is now 3.37 Å away).", "At a charge of +1 it can rearrange, but the best such structure that was found misses being stable by 0.06 eV where it comes nearest: it has 6 Te at 2.70 to 2.76 Å, where Sb had 6 Te at 2.99 to 3.17 Å, and lies 0.3 Å off the site.", "The defect's own relaxation in DD-RSH-CAM gained 0.01 eV at +1, 0.02 eV at 0 and 0.10 eV at −1.", "Where Pt has a partly filled d or f shell, its levels are less sure, since its starting structures and spins come from semilocal functionals, and a hybrid too can misplace such a shell.", "These further numbers aren't settled. By DD-RSH-CAM's own states, at +1, 0 and −1, (0/−1) lies 0.09 eV inside the valence band."]}, "run_times": ["HSE06 single point, with a search for lower states, in our DFT code, 2 runs (50 atoms): 270 to 363 s each on 8 vCPUs (AMD EPYC).", "HSE06 relaxation, with a search for lower states, in our DFT code, 6 runs (50 atoms): 327 to 1,924 s each on 8 vCPUs (AMD EPYC, Intel Xeon).", "HSE06 band edges of the host in our DFT code, 2 runs (5 atoms): 11 to 16 s each on 16 vCPUs (Intel Xeon).", "HSE06 relaxation of the host's own cell in our DFT code (5 atoms): 22 s on 8 vCPUs (Intel Xeon).", "DD-RSH-CAM single point, with a search for lower states, in our DFT code (50 atoms): 375 s on 8 vCPUs (Intel Xeon).", "DD-RSH-CAM relaxation, with a search for lower states, in our DFT code, 5 runs (50 atoms): 236 to 1,085 s each on 8 vCPUs (AMD EPYC, Intel Xeon).", "DD-RSH-CAM band edges of the host in our DFT code, 2 runs (5 atoms): 14 to 20 s each on 16 vCPUs (Intel Xeon).", "DD-RSH-CAM relaxation of the host's own cell in our DFT code (5 atoms): 43 s on 8 vCPUs (Intel Xeon).", "HSE06 single point of a reference in our DFT code, 2 runs (1 to 2 atoms): 9 to 79 s each on 8 vCPUs (AMD EPYC, Intel Xeon).", "r²SCAN+rVV10 single point, with a search for lower states, in our DFT code, 3 runs (50 atoms): 91 to 146 s each on 8 vCPUs (AMD EPYC, Intel Xeon).", "r²SCAN+rVV10 single point of a reference in our DFT code, 2 runs (1 to 2 atoms): 4 to 14 s each on 8 vCPUs (AMD EPYC, Intel Xeon)."]}